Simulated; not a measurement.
{"formula": "Ca2MgSb2", "space_group": "P2_1/c", "property": "Bader charges", "method": {"name": "r²SCAN+rVV10, with Bader's analysis of the density", "program": "our DFT code", "known_error": "In our tests on over 100 crystals, our DFT code's and VASP's mean charges of an element differed by 0.01 e in the median, and by about 0.3 e at most, in perchlorates, where our DFT code's match a calculation with all the electrons."}, "notes": ["Sites are numbered by element in the order of the structure's list, and are given only where an element's atoms differ by 0.05 e or more.", "A Bader charge is not an oxidation state: in a salt it's usually smaller, and in an alloy it also counts how the atoms share the space.", "Our own script averages the atoms' charges, and gives any maximum of the density on a bond between two like atoms of a non-metal or metalloid to those atoms.", "The values leave out spin–orbit coupling.", "The remaining notes are on the crystal's structure and ground state.", "Without spin–orbit coupling, a narrow gap in r²SCAN+rVV10 of a compound of Sb, Te, Hg or Tl can be too wide as well as too narrow.", "With spin–orbit coupling a gap in r²SCAN+rVV10 is usually too narrow, so it needn't be nearer the real one than the gap without."], "structure": {"cell": {"a": 9.492, "b": 8.151, "c": 7.705, "beta": 92.82}, "sites": [["Ca", "4e", 0.0881, 0.2507, 0.0111], ["Ca", "4e", 0.3395, 0.7037, 0.4881], ["Mg", "4e", 0.377, 0.087, 0.3411], ["Sb", "4e", 0.1255, 0.5681, 0.7519], ["Sb", "4e", 0.3781, 0.0905, 0.723]], "relaxed_in": "r²SCAN+rVV10", "starting_structure": "a calculated one from the Alexandria database"}, "values": {"mean_charges_e": {"Ca": 1.42, "Mg": 1.53, "Sb": -2.18}, "charges_of_unlike_sites_e": {"Sb1": -2.12, "Sb2": -2.25}, "mean_basin_volumes_Å3": {"Ca": 15.9, "Mg": 7.2, "Sb": 54.9}}, "ground_state": {"method": "r²SCAN+rVV10", "program": "our DFT code", "energy_above_hull_meV_per_atom": 27, "magnetic_order": "none"}, "notes_on_the_results": {"notes": ["The remaining notes are on the crystal's structure and ground state.", "The crystal lies 27 meV per atom above another structure of this formula, one from OQMD in space group Cmc2_1."]}, "run_times": {"this_property": ["Our DFT code, r²SCAN+rVV10 single point with Bader charges (20 atoms, 72 k-points): 15 s on 16 vCPUs (AMD EPYC)."]}}